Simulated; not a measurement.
{"what": "Modifying a surface, as before an etch: added Br, on bare W(110)", "coverage": "3 Br atoms in the cell, which is 3.5 per nm², or 1/4 for each (1×1) cell of the unreconstructed face", "series": "The coverage changes, through 1, 3, 4, 6, 9 and 12 in the cell.", "method": "Plane-wave PAW DFT in our DFT code, with a smooth cutoff centred on 570 eV, a shifted 4×4 mesh, a dipole correction, and Gaussian smearing of 0.2 eV, extrapolated to zero. Slabs and gases were relaxed in r²SCAN+rVV10. RPBE and rev-vdW-DF2 are single points on the r²SCAN+rVV10 structures and lattice, and of those only rev-vdW-DF2 has dispersion. The cell keeps the untreated lattice, so a modified layer can be strained. Energies have no zero-point, thermal or spin–orbit terms, and none is a barrier. Each slab's energy had a search for lower electronic states, spin-polarised ones included. Each gas is the lowest of a few shapes, in each functional's own lowest spin, which needn't be the measured ground state.", "starting_surface": "W₆₀, over 84.8 Å². The slab was cut from the bulk crystal, with 5 atomic layers. The lowest 2 are held at the bulk's places.", "search": "Basin hopping with short anneals, on the learned potentials PET-MAD-XS and PET-MAD-S (1.6), which have no spin, tried 7,781 structures, with the added atoms on the surface, in its bonds and beneath it. The lowest structures with other added elements were also tried here, first on a learned potential. The structure shown was missed by this coverage's own search, and made from the lowest with another element in the added one's place. The surface's own atoms could move, but none was added or lost. A structure didn't count if a molecule had come off, if two like added atoms had bonded, if one lay among the held atoms, or if it stood over 6 Å above the starting top. DFT calculated 15 of them and relaxed 9, with PET-MAD-S choosing the optimiser's steps. DFT ranked them without spin, apart from the few that had a search for lower states. The lowest in this cell needn't be the real surface's form, nor one that it can reach.", "known_errors": "This kind's check against measurements passed for structures, and missed for energies and levels. In r²SCAN+rVV10, 25 bond lengths of adatoms on metals, Si and Ge were off by a mean 1.3% (0.03 Å), and the commonest site was right in all 30 layers, though for I on Ni(100) the lowest structure was a rebuilt one, and not the measured overlayer. It overbound H, O, Cl and I on metals by a mean 12% of the bond to the free atom (0.41 eV in 14 cases, against a mark of 8%), and by 28% in the four with a halogen. On those 14, rev-vdW-DF2 erred by 12% and RPBE by 5%. They take the lowest calculated coverage, which can be below the measured one. In r²SCAN+rVV10, eight changes of a work function, ionisation energy or electron affinity were off by a mean 38% (0.51 eV, against a mark of 25%), and 11 of 12 measured signs were right. The largest error was 87% (2.6 eV), for O on diamond, where the search found a rebuilt layer that the real surface needn't have. Against nine measured enthalpies of reactions among main-group gases, the bare electronic energies were off by a mean 2% (0.16 eV) in r²SCAN+rVV10, 8% in RPBE, 5% in rev-vdW-DF2 and 2% in HSE06. Against four of tungsten's fluorides, which also lack spin–orbit coupling, r²SCAN+rVV10 overbound by a mean 7% (0.9 eV). Removal energies haven't been checked against measurements, and aren't etch rates. They can jump by several eV between coverages, with how well the hole heals. Of about 1,600 whose remaining atoms another calculation also reached, a fifth were over 10% lower with the rest in its lowest known form. RPBE's removal energies can be far below the others'. In one test each on Si, TiN and HfO₂, relaxing the slabs in RPBE at its own volume raised them by 1, 5 and 19% (up to 0.65 eV), which closed under a fifth of that difference. A second search, twice as hard and from another seed, ended over 0.05 eV a cell above or below the first in 3 of 78 plain overlayers, and in 33 of 76 rebuilt layers. Those 33 differed by a median 3% of the mean reaction energy (0.04 eV), and four by over 10%. On the same structures and one k-point, VASP differed from our DFT code by a mean 0.7% in both 173 reaction energies (0.01 eV) and 100 removal energies (0.03 eV).", "lowest_structure_in_r²SCAN+rVV10": "The added atoms lie on the surface, and break none of its back bonds.", "reaction_energies_eV (negative is downhill)": [{"reaction": "1/2 Br₂(g) → Br(surface)", "mean_from_the_starting_surface": {"r²SCAN+rVV10": -2.89, "RPBE": -2.13, "rev-vdW-DF2": -2.64}, "methods_on_its_sign": "they agree", "mean_from_1_to_3_in_the_cell": {"r²SCAN+rVV10": -2.89, "RPBE": -2.13, "rev-vdW-DF2": -2.64}}, {"reaction": "Br(g) → Br(surface)", "mean_from_the_starting_surface": {"r²SCAN+rVV10": -4.06, "RPBE": -3.25, "rev-vdW-DF2": -3.88}, "methods_on_its_sign": "they agree"}, {"reaction": "HBr(g) → Br(surface) + 1/2 H₂(g)", "mean_from_the_starting_surface": {"r²SCAN+rVV10": -2.37, "RPBE": -1.66, "rev-vdW-DF2": -2.2}, "methods_on_its_sign": "they agree"}], "taking_off_an_atom": {"about": "The energy to take one atom of the surface into the gas, alone or with ligands from within 5 Å. PET-MAD-S ranked up to 12 unlike atoms that have enough within that reach, mostly with only their own and the nearest others, and DFT relaxed what the easiest of those left behind. That had no further search, so each value is an upper bound on its reaction's energy in this cell. A lone atom was taken from a modified site. Bonds and moves are net changes, since a like atom can drop into the hole. Only these products were tried.", "from_this_surface": [{"leaves_as": "W(g)", "its_unpaired_electrons_in_r²SCAN+rVV10": 6, "energy_eV": {"r²SCAN+rVV10": 9.57, "RPBE": 8.7, "rev-vdW-DF2": 9.89}, "methods_on_the_sign": "they agree", "bonds_cut": {"W–W": 6, "W–Br": 1}, "atoms_tried": 5, "largest_move_of_the_rest_Å": 0.23}], "from_the_starting_surface": [{"leaves_as": "W(g)", "its_unpaired_electrons_in_r²SCAN+rVV10": 6, "energy_eV": {"r²SCAN+rVV10": 10.45, "RPBE": 9.5, "rev-vdW-DF2": 10.59}, "methods_on_the_sign": "they agree", "bonds_cut": {"W–W": 6}, "atoms_tried": 1, "largest_move_of_the_rest_Å": 0.06}]}, "the_modified_layer": {"about": "All in r²SCAN+rVV10, as means over each group. For the surface's own atoms, two numbers are the values before and after the modification. Bonds are judged by distance. A back bond joins two of the starting surface's atoms, other than H and terminal groups, and counts as broken once it's 25% longer or another atom has gone into it. ICOHP (more negative for a stronger covalent bond, and not a bond energy) and the bond order ICOBI come from our DFT code's own, still provisional projection, and compare only between bonds of the same elements. Bader's charges are left out where their basins are in doubt. Löwdin's depend on the projection, and show only trends.", "added_atoms": [{"atoms": "3 Br, bonded to 3 W", "height_over_those_Å": 2.1, "Bader_charge_e": -0.54, "Löwdin_charge_e": -0.12, "Br–W": {"length_Å": 2.694, "range_Å": [2.62, 2.75], "ICOHP_eV": -2.03, "ICOBI": 0.32}}], "lowest_and_highest_added_atom_over_the_starting_top_Å": [2.12, 2.13], "mean_distance_to_the_nearest_like_added_atom_Å": {"Br": 4.28}, "the_surface's_atoms": [{"atoms": "9 W, bonded to 1 Br of the added atoms", "rise_Å": 0.03, "Bader_charge_e": [-0.07, 0.1], "change_of_Löwdin_charge_e": 0.03, "back_bonds_an_atom": {"before": 6.0, "kept": 6.0}, "kept_back_bonds": {"to": "W", "length_Å": [2.717, 2.729], "ICOHP_eV": [-2.6, -2.5], "ICOBI": [0.621, 0.588]}}], "broken_back_bonds_in_the_cell": 0}, "levels_eV": {"work_function_before_and_after": {"r²SCAN+rVV10": [4.93, 4.32], "RPBE": [4.64, 4.09], "rev-vdW-DF2": [5.0, 4.41]}, "its_change": {"r²SCAN+rVV10": -0.61, "RPBE": -0.56, "rev-vdW-DF2": -0.59}}, "other_structures": {"others_that_r²SCAN+rVV10_relaxed_to_within_0.01_to_0.2_eV_a_cell": 5}, "structure": {"about": "Relaxed in r²SCAN+rVV10, in Cartesian Å, and without its 36 deepest atoms.", "cell": [[10.485, 0.0, 0.0], [-3.813, 8.088, 0.0], [0.0, 0.0, 28.0]], "added": ["Br 3.01 4.69 13.00", "Br 6.03 2.06 12.99", "Br -1.72 7.35 12.99"], "others": ["W 1.94 3.33 10.92", "W 2.33 6.12 10.92", "W 7.14 3.42 10.91", "W 1.42 0.73 10.91", "W 6.70 0.62 10.90", "W 7.62 6.03 10.90", "W 0.00 7.37 10.89", "W 4.76 4.75 10.88", "W 4.31 2.00 10.87", "W -0.94 2.01 10.85", "W 5.24 7.44 10.85", "W -0.47 4.66 10.84", "W 5.72 2.70 8.72", "W 3.33 4.04 8.72", "W 0.96 5.39 8.72", "W 2.84 1.34 8.72", "W -1.43 6.74 8.72", "W 3.81 6.74 8.71", "W 6.67 8.08 8.71", "W 8.10 1.36 8.71", "W 5.26 0.00 8.71", "W -1.90 4.06 8.70", "W 0.47 2.68 8.70", "W 6.20 5.38 8.70"]}, "run_times": ["r²SCAN+rVV10 relaxation of the starting surface in our DFT code, with other functionals' single points (60 atoms): 1,754 s on 16 vCPUs (AMD EPYC).", "r²SCAN+rVV10 relaxations of a gas in our DFT code, with other functionals' single points, 5 runs (1 to 2 atoms): 29 to 625 s each on 8 vCPUs (AMD EPYC).", "relaxations with the treatment undone, on the learned potential PET-MAD-S (1.6): 19 s on 32 vCPUs (AMD EPYC 9755).", "r²SCAN+rVV10 relaxations of the surfaces that products leave behind, in our DFT code, with other functionals' single points, 2 runs (59 to 62 atoms): 633 to 986 s each on 32 vCPUs (AMD EPYC).", "basin hopping on the learned potentials PET-MAD-XS and PET-MAD-S (1.6), 2 runs (63 atoms): 353 to 432 s each on 16 vCPUs (AMD EPYC, Intel Xeon).", "r²SCAN+rVV10 relaxations of a coverage's candidates in our DFT code, with other functionals' single points, 2 runs (63 atoms): 1,421 to 4,779 s each on 32 vCPUs (AMD EPYC 9755).", "relaxations with a learned potential, and not DFT (63 atoms): 1 s on one shared H100."]}